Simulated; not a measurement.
{"formula": "LaTiAsO2", "space_group": "Cmcm", "property": "Seebeck coefficient against doping and temperature", "of": {"carriers": "electrons"}, "method": {"name": "Boltzmann equation at a constant relaxation time, on r²SCAN's bands with spin–orbit coupling", "program": "The DFT code and BoltzTraP2 26.3.1", "known_error": "In our tests on six undoped semimetals at 300 K, it had the wrong sign in four, and missed the measured coefficients by 9 to 177 μV/K. In later tests with the DFT code on ScAs and WSi₂, whose bands overlap by over 1 eV, it had the right signs, and missed their small coefficients by up to 7 μV/K. In our tests on 18 doped crystals with gaps under 1 eV in r²SCAN, it missed 76 measured coefficients by 24 μV/K in the median, and nine in ten by under 100."}, "notes": ["BoltzTraP2 interpolated the bands from 590 k-points that symmetry leaves distinct, and misses further points near the edges by about 1 meV.", "Each mass is that of one parabolic band with as many electrons and the same conductivity or Seebeck coefficient. Those are of the electrons alone, and count the undoped crystal's own among them.", "While one sign of carrier conducts, the coefficient depends on how the relaxation time changes with energy, and not on its length. The second set of values has scattering in proportion to the density of states, which in doped crystals missed measurements by more, nearly always falling short, and sometimes had the wrong sign. Among undoped semimetals it had the measured sign in CoSi, NbP, NbAs, TaAs and ScAs, but on r²SCAN's bands not in Fe₂VAl.", "Doping only moves the Fermi level in the static crystal's bands, which is crude at 10²¹ per cm³. Phonon drag and polarons are left out, and whether the crystal can be so doped or so heated isn't calculated."], "caution": "Some of these results are doubtful; see the notes after them.", "values": {"net_doping_per_cm3": [1e+18, 1e+19, 1e+20, 1e+21], "seebeck_coefficient_microvolt_per_K": {"300 K": [-34, -56, -97, -22], "600 K": [-26, -43, -120, -47], "900 K": [-18, -27, -92, -69]}, "seebeck_coefficient_with_scattering_by_density_of_states_microvolt_per_K": {"300 K": [29, 24, 21, -13], "600 K": [45, 45, 37, -16], "900 K": [47, 48, 48, -7]}, "seebeck_coefficient_by_axis_microvolt_per_K": {"a": {"300 K": [-81, -101, -119, -24], "600 K": [-88, -108, -162, -52], "900 K": [-76, -86, -147, -77]}, "b": {"300 K": [31, 15, -74, -12], "600 K": [19, 13, -54, -21], "900 K": [20, 16, -23, -33]}, "c": {"300 K": [-16, -36, -81, -18], "600 K": [2, -12, -89, -40], "900 K": [13, 6, -54, -60]}}, "conductivity_over_relaxation_time_1e18_per_ohm_m_s": {"300 K": [6.6, 7.1, 17, 74], "600 K": [11, 11, 17, 69], "900 K": [16, 16, 19, 63]}, "conductivity_over_relaxation_time_by_axis_1e18_per_ohm_m_s": {"a": {"300 K": [5.6, 6.6, 21, 120], "600 K": [10, 11, 21, 110], "900 K": [17, 17, 23, 100]}, "b": {"300 K": [0.27, 0.26, 0.38, 1.2], "600 K": [0.39, 0.38, 0.41, 1.1], "900 K": [0.48, 0.47, 0.47, 0.95]}, "c": {"300 K": [14, 14, 30, 99], "600 K": [22, 22, 28, 93], "900 K": [31, 31, 32, 86]}}, "undoped_seebeck_coefficient_microvolt_per_K": {"300 K": -31, "600 K": -24, "900 K": -17}, "undoped_seebeck_coefficient_with_scattering_by_density_of_states_microvolt_per_K": {"300 K": 30, "600 K": 44, "900 K": 47}, "undoped_seebeck_coefficient_by_axis_microvolt_per_K": {"a": {"300 K": -77, "600 K": -86, "900 K": -75}, "b": {"300 K": 32, "600 K": 20, "900 K": 21}, "c": {"300 K": -13, "600 K": 4, "900 K": 13}}, "undoped_conductivity_over_relaxation_time_1e18_per_ohm_m_s": {"300 K": 6.5, "600 K": 11, "900 K": 16}, "undoped_conductivity_over_relaxation_time_by_axis_1e18_per_ohm_m_s": {"a": {"300 K": 5.6, "600 K": 10, "900 K": 17}, "b": {"300 K": 0.27, "600 K": 0.39, "900 K": 0.48}, "c": {"300 K": 14, "600 K": 22, "900 K": 31}}, "undoped_carriers_of_each_sign_per_cm3": {"300 K": 1.3e+19, "600 K": 2.9e+19, "900 K": 5.7e+19}, "fermi_level_above_the_conduction_band_bottom_eV": {"300 K": [0.04, 0.05, 0.13, 0.31], "600 K": [0.01, 0.02, 0.09, 0.31], "900 K": [-0.02, -0.01, 0.05, 0.29]}, "conductivity_mass_in_electron_masses": {"300 K": [0.1, 0.11, 0.17, 0.38], "600 K": [0.18, 0.18, 0.21, 0.41], "900 K": [0.25, 0.26, 0.27, 0.45]}, "seebeck_mass_in_electron_masses": {"300 K": [0.41, 0.45, 0.81, 0.72], "600 K": [0.72, 0.73, 0.86, 0.79], "900 K": [0.85, 0.85, 0.89, 0.82]}, "highest_power_factor_over_relaxation_time_1e10_W_per_m_K2_s": {"300 K": 19, "600 K": 37, "900 K": 44}, "doping_at_that_power_factor_per_cm3": {"300 K": 2e+20, "600 K": 3e+20, "900 K": 4e+20}, "seebeck_coefficient_at_that_power_factor_microvolt_per_K": {"300 K": -81, "600 K": -108, "900 K": -107}, "overlap_of_these_bands_eV": 0.09}, "structure": {"cell": {"a": 3.796, "b": 11.726, "c": 7.131}, "sites": [["La", "4c", 0, 0.2733, 0.25], ["Ti", "4a", 0, 0, 0], ["As", "4c", 0, 0.5441, 0.25], ["O", "8f", 0, 0.1583, 0.5503]], "relaxed_in": "r²SCAN", "starting_structure": "a guess, made by putting other elements into another crystal's structure, and relaxing or resizing it with learned potentials"}, "ground_state": {"method": "r²SCAN", "program": "dft", "energy_above_hull_meV_per_atom": 0, "magnetic_order": "none"}, "notes_on_the_results": {"notes": ["The undoped crystal's own electrons and holes change the coefficient by 10 μV/K or more up to 10¹⁹ per cm³ at 300 K, up to 10²⁰ at 600 K and up to 10²⁰ at 900 K, and the second set's often at heavier doping and lower temperature too. Those values hang on the overlap, and on giving electrons and holes the same relaxation time. r²SCAN can close a real gap. HSE06 gives these bands a gap of 0.04 eV.", "The bands have an overlap of 0.09 eV, against an overlap of 0.16 eV without spin–orbit coupling. A narrow gap or an overlap can change much with the method, and these results with it. r²SCAN puts empty f bands too low and filled ones too high, so these results would be unreliable if the narrow f bands of La lay near a band edge, which this calculation doesn't tell.", "Within 0.3 eV of their bottom, the conduction bands have minima at a point near k = (0.06, 1, 0) (2 valleys) and at a point near k = (0, 1, 0.23) (2 valleys, 0.12 eV higher). Here k is in the reciprocal axes of the conventional cell. Valleys with a barrier of under 15 meV between them count as one.", "If the real crystal has a gap, even HSE06 may leave it too narrow or closed, since the structure was relaxed without one, which can move the bonds that set it.", "The undoped values hang on the overlap, and the coefficient above all on the assumption that electrons and holes have the same relaxation time. At 300, 600 and 900 K the two sets disagree even in its sign, so the bands alone don't settle it.", "The values without an axis are for grains of all orientations side by side. It can conduct under 5% as well along b as it does at best, so the coefficient there is of little use, and a few carriers of the other sign can set it.", "The highest power factor is sought among the dopings of 10¹⁷ to 10²¹ per cm³ that give the coefficient the carriers' own sign, and leave the Fermi level within 0.5 eV of the overlap. At 300 K its coefficient is under 100 μV/K in size, so the carriers' own conduction of heat would leave a poor thermoelectric.", "The remaining notes are on the crystal's structure and ground state.", "The ground state's bands, in r²SCAN, touch or overlap only slightly, and that functional can close a real gap."]}, "run_times": {"this_property": ["r²SCAN+SOC single point with band energies, 4 runs (10 atoms, 324 k-points): from 18 s (bands at 56 k-points) to 44 s (bands at 252 k-points) on 16 vCPUs (AMD EPYC), summing to 2.2 min.", "BoltzTraP2, band interpolation and Boltzmann transport (10 atoms, 5 bands, 590 irreducible k-points): 19 s on 4 vCPUs (Intel Xeon).", "BoltzTraP2, band interpolation and search for valleys (10 atoms, 5 bands, 590 irreducible k-points): 17 s on 4 vCPUs (Intel Xeon).", "Together these used 38 vCPU-minutes."]}}